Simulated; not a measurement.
{"title": "Diffusion of Ga through HfN, by Hf vacancies", "series": ["Ga in conducting nitrides, on a metal's site", "Guests in HfN, on the Hf site"], "method": "Plane-wave PAW DFT in our DFT code, in a neutral periodic cell of the ideal crystal, of fixed size, at 0 K, with no zero-point energy or spin–orbit coupling. The learned potential PET-OMat-S 1.0 proposed starting structures, and gives none of the values. r²SCAN relaxed them with quicker settings: a 2×2×2 k-mesh, a smearing of 0.2 eV, coarser grids, larger cores for a host's late metals, and plane waves that fade out around 390 eV. r²SCAN's energies are single points at those structures, on a 6×6×6 mesh (interpolated from a coarser one) with that cutoff at 510 eV and a search for lower electronic and magnetic states, and are extrapolated from a smearing of 0.1 eV to none. PBEsol, RPBE and optB86b-vdW gave single points on the coarse mesh, with spin only where r²SCAN has moments and with those structures stretched to each one's own lattice, and take r²SCAN's correction for the mesh.", "search": "The potential found 3 forms and tried 22 paths between them. r²SCAN then made 4 relaxations, screened the saddles that could matter by single points, and made 2 climbing-image elastic bands, from bent starts. No saddle's vibrations were calculated. The search allows one vacancy, within 5.8 Å of the guest, and at most one host atom on a wrong site, so it leaves out clusters of vacancies. This is diffusion through the perfect lattice, while in a real film grain boundaries are often much faster.", "definitions": "The migration barrier is the highest saddle of the lowest path found on which the guest can travel without end, over the defect's lowest form. The pair has to travel as a whole, so the vacancy must also get round the guest, or leave it and come back. A binding energy is positive where the two attract. The activation energies are the highest saddle over the lone guest on its site, with and without the cost of making the vacancy, and hold at low temperature while few guests are paired. But where a vacancy costs less than the binding energy, most guests on these sites are paired in equilibrium, so the one with equilibrium vacancies counts from the pair, and equals the migration barrier. Clusters aren't allowed for. A guest that prefers another sort of site has to pay that difference too. A removed host atom goes to a reservoir at either of two limits. Each is where the host meets that pure element (hexagonal close-packed Hf; N₂ gas) or, if that comes first, where the other element's vacancies cost nothing. Each method has its own limits, which are named as in r²SCAN. These are outer bounds, which ignore antisites, the host's other compounds and any that the guest would form. A relaxation volume is by how much the defect would swell a free crystal, and directions are on the conventional cell's three axes.", "known_errors": "Against measurements, the main method's activation energies with equilibrium vacancies, taken at a pure element's chemical potential or midway between the two and not at these records' narrower limits, were 51% off on average (2.25 eV, and at worst 101% too high, for Mo in MoSi₂) for 10 cases in TiC, ZrC, NbC, NiAl, MoSi₂, TiSi₂, CoSi₂ and TiN, and 9 were too high. That misses our mark for the values. The other functionals erred alike. The cell's size and the search's limits explain a part. The rest, which wasn't tested, is probably that real samples are off stoichiometry, and diffuse by clusters of defects or along boundaries. So diffusion in a real film may be many decades faster. The barrier wasn't checked apart from the other terms. In tests, a final mesh 1.6 times as dense moved 9 barriers by 0.01 eV on average (0.4% of their size, and 0.03 eV at most), and 21 vacancies' formation energies by 0.03 eV on average (1.4% of their size, and 0.13 eV at most). Cells of twice the size moved 14 barriers by 0.09 eV on average (3.0% of their size, and 0.39 eV at most), and 12 vacancies' formation energies by 0.07 eV on average (2.3% of their size, and 0.29 eV at most). VASP in our DFT code's place moved 7 barriers by 0.01 eV on average (0.3% of their size, and 0.02 eV at most), and 4 vacancies' formation energies by 0.01 eV on average (0.3% of their size, and 0.02 eV at most). The search can miss a lower path or form. Of 53 routes that a test searched again, twice as hard and with other potentials, 4 ended with a saddle or a resting form over 0.1 eV lower, and 2 with one that much higher, by up to 23% of the barrier. Binding energies are less sure in proportion. The denser mesh moved 7 of them by 0.03 eV on average (9% of their size, and 0.06 eV at most), and the larger cells moved 10 by 0.04 eV (10%, and 0.14 eV at most).", "host": {"name": "HfN", "structure": "rock salt", "space_group": "Fm-3m (225)", "r²SCAN lattice constants, Å": [4.526, 4.526, 4.526], "r²SCAN bulk modulus, GPa": 282, "supercell": "128 sites, at least 12.8 Å from their images", "formation energy, eV per atom": {"r²SCAN": -1.88, "PBEsol": -1.88, "RPBE": -1.46, "optB86b-vdW": -1.88}, "r²SCAN mean Bader charges, e": {"Hf": 2.02, "N": -2.02}, "r²SCAN chemical potentials, in eV from the pure elements'": {"Hf-rich (where N vacancies cost nothing)": {"Hf": -0.43, "N": -3.33}, "N-rich (where Hf vacancies cost nothing)": {"Hf": -1.31, "N": -2.44}}}, "values": {"migration barrier, eV": {"r²SCAN": 3.4, "PBEsol": 3.74, "RPBE": 3.05, "optB86b-vdW": 3.51}, "vacancy's formation energy, eV": {"against pure Hf": {"r²SCAN": 1.31, "PBEsol": 2.24, "RPBE": 1.14, "optB86b-vdW": 1.97}, "Hf-rich (where N vacancies cost nothing)": {"r²SCAN": 0.89, "PBEsol": 1.9, "RPBE": 0.77, "optB86b-vdW": 1.66}, "N-rich (where Hf vacancies cost nothing)": {"r²SCAN": 0.0, "PBEsol": 0.0, "RPBE": 0.0, "optB86b-vdW": 0.0}}, "activation energy with equilibrium vacancies, eV": {"Hf-rich (where N vacancies cost nothing)": {"r²SCAN": 4.03, "PBEsol": 5.39, "RPBE": 3.62, "optB86b-vdW": 4.94}, "N-rich (where Hf vacancies cost nothing)": {"r²SCAN": 3.4, "PBEsol": 3.74, "RPBE": 3.05, "optB86b-vdW": 3.51}}, "binding energy of the lowest pair, eV": {"r²SCAN": 0.25, "PBEsol": 0.24, "RPBE": 0.2, "optB86b-vdW": 0.22}, "activation energy at a fixed concentration of vacancies, eV": {"r²SCAN": 3.15, "PBEsol": 3.49, "RPBE": 2.85, "optB86b-vdW": 3.28}, "r²SCAN binding energy of a pair 5.54 Å apart, partly with the quicker settings, eV": -0.03, "the path's highest hop that moves the guest": {"in which": "the guest moves 2.49 Å", "its top over the lowest pair, eV": {"r²SCAN": 0.93, "PBEsol": 1.07, "RPBE": 0.82, "optB86b-vdW": 1.0}}, "directions": "That barrier is for travel in all three dimensions.", "agreement": "r²SCAN, PBEsol, RPBE and optB86b-vdW put the migration barrier from 3.05 to 3.74 eV, a spread of 20% of r²SCAN's value."}, "rates": {"about": "Each is log₁₀ of a rate in s⁻¹, as ν exp(−E/kT) with that functional's energy. ν is 3 THz, the frequency in a sine-shaped well of the limiting hop's r²SCAN height, length and mass. That leaves out the entropy and the number of equivalent hops, which can add two or more decades, and an error of 0.1 eV is 0.75 decades at 400 °C.", "one pair's passages over the highest saddle": {"100 °C": {"r²SCAN": -33.4, "PBEsol": -38.0, "RPBE": -28.7, "optB86b-vdW": -34.9}, "400 °C": {"r²SCAN": -13.0, "PBEsol": -15.5, "RPBE": -10.4, "optB86b-vdW": -13.8}, "800 °C": {"r²SCAN": -3.5, "PBEsol": -5.1, "RPBE": -1.9, "optB86b-vdW": -4.0}}}, "the lowest form, in r²SCAN": {"form": "The guest is on a site of Hf, 0.02 Å from its centre. Empty site: Hf (4.5 Å from the guest).", "guest's nearest atoms' distances, Å": {"N": [2.04, 2.17, 2.21, 2.21, 2.22, 2.22]}, "guest's Bader charge, e": 1.63, "guest's Bader volume, Å³": 8.2, "guest's moment, μB": 0.0, "relaxation volume, Å³": -5.3, "atoms around the guest (x y z from it, Å)": "N 2.04 0.01 0.00; N -2.17 0.00 0.00; N -0.02 -2.21 0.00; N -0.02 0.00 -2.21; N -0.02 0.01 2.22; N -0.02 2.22 0.01; Hf 2.28 -2.22 0.00; Hf 2.28 0.00 -2.22; Hf -0.02 -2.25 2.26; Hf -0.02 2.26 -2.25; Hf 2.29 0.00 2.23; Hf 2.29 2.23 0.00; Hf -0.02 -2.26 -2.26; Hf -0.02 2.26 2.26; Hf -2.28 -2.27 0.00; Hf -2.27 0.01 2.27; Hf -2.28 0.00 -2.27; Hf -2.27 2.27 0.00"}, "the highest saddle, in r²SCAN": {"on a hop in which": "an atom of Hf moves 3.1 Å", "that atom's nearest atoms' distances, Å": {"N": [1.96, 2.13, 2.18, 2.39], "Ga": [2.51]}, "guest's nearest atoms' distances, Å": {"N": [2.01, 2.05, 2.13, 2.57], "Hf": [2.51]}, "guest's Bader charge, e": 0.81, "guest's Bader volume, Å³": 11.0, "guest's moment, μB": 0.0, "relaxation volume, Å³": 6.1, "atoms around the guest (x y z from it, Å)": "N 0.29 -0.20 1.98; N -2.02 -0.19 -0.23; N 0.26 2.10 -0.22; Hf 1.38 -1.01 -1.83; N 0.41 -2.52 -0.26; N 2.66 -0.28 -0.22; N 0.06 0.02 -2.83; Hf -2.02 -0.21 2.05; Hf -2.01 2.10 -0.26; Hf 0.29 2.09 2.03; Hf -1.89 -2.47 -0.32; Hf 0.30 -2.49 2.01; Hf 2.54 1.99 -0.31; Hf -2.01 -0.24 -2.53; Hf 2.57 -0.21 2.02; Hf 0.30 2.11 -2.52; N -1.98 2.06 2.02"}, "path": {"about": "Energies here are r²SCAN's with the quicker settings, over form A, which is the lowest with the final ones. These hops can be repeated without end, and each round advances the guest by 1.6 Å along [1 0 -1] on average.", "forms": {"A": {"energy, eV": 0.0, "form": "The guest is on a site of Hf, 0.02 Å from its centre. Empty site: Hf (4.5 Å from the guest)."}, "B": {"energy, eV": 0.31, "form": "The guest is on a site of Hf, 0.35 Å from its centre. Empty site: Hf (2.8 Å from the guest)."}}, "hops": [{"from": "B", "to": "B", "in which": "an atom of Hf moves 3.1 Å", "top, eV": 3.48}, {"from": "B", "to": "B", "in which": "the guest moves 2.49 Å", "top, eV": 0.9}]}, "run_times": ["r²SCAN relaxation of the perfect supercell, in our DFT code (128 atoms): 129 s on 16 vCPUs (AMD EPYC).", "r²SCAN single points at the full cutoff, on the fine mesh with a search for lower electronic states, and on the coarse mesh, in our DFT code, 5 runs (127 to 128 atoms): 46 to 56 s each on one H100.", "single points in PBEsol, RPBE, optB86b-vdW, in our DFT code, 2 runs (127 to 128 atoms): 206 to 272 s each on 8 vCPUs (AMD EPYC).", "relaxations of a reference crystal or molecule in each functional, in our DFT code, 8 runs (2 to 8 atoms): 8 to 79 s each on 8 vCPUs (AMD EPYC).", "a search for forms and paths with the learned potential PET-OMat-S 1.0, which only proposes structures (127 atoms): 570 s on 8 vCPUs (AMD EPYC).", "a stretch of the search for the lowest path, which is many r²SCAN relaxations and elastic bands, in our DFT code (127 atoms): 73 s on one H100.", "single points in PBEsol, RPBE, optB86b-vdW, in our DFT code, 2 runs (127 to 128 atoms): 13 to 27 s each on one H100.", "a search for single sites' forms with the learned potential PET-OMat-S 1.0, which only proposes structures, 2 runs (127 to 128 atoms): 59 to 274 s each on 4 vCPUs (Intel Xeon).", "r²SCAN relaxations of one site, in our DFT code, 2 runs (127 to 128 atoms): 121 to 192 s each on 8 vCPUs (AMD EPYC, AMD EPYC 9755).", "r²SCAN single points at the full cutoff, on the fine mesh with a search for lower electronic states, and on the coarse mesh, in our DFT code (127 atoms): 830 s on 32 vCPUs (Intel Xeon)."]}